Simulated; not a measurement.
{"formula": "Rb2NaMnO4", "space_group": "P2_1/m", "property": "surface energy and band edges", "of": {"face": "(1 0 0)", "termination": "Na, with 2 O at 0.22 Å beneath it as cut"}, "method": {"name": "r²SCAN+U (U = 1.7 eV on Mn) on a slab, with HSE06 for the band edges that are marked so", "program": "dft", "known_error": "Magnets with a gap are untested, and on ten faces of other crystals ionisation energies were on average 0.8 eV too low in r²SCAN and 0.4 eV off in HSE06, and up to 1.7 and 1.1 too low. No slab in those tests had a U."}, "notes": ["The slab was started in the crystal's magnetic order, and no other was tried at the face.", "The band edges are the crystal's own, and leave out the face's states in the gap.", "The moments are sizes, for each element's outermost atoms, however deep those lie. Each is within a sphere whose radius is about 0.4 of its atom's shortest bond, so a change in that bond at the face changes the value by that alone.", "The cut breaks 12.8 Rb–O (2.95 to 3.51 Å) and 8.5 Na–O (2.39 Å) bonds per nm², for the two new faces together.", "In the slab's middle, the orbitals that have a U started from the crystal's own filling. Near its faces they went on from a thinner slab's, which had started from that too. The free atoms were slightly shaken. The outer ions' other fillings weren't searched, and one may lie lower.", "The slab is bare and stoichiometric. A learned potential (PET-OMat) chose its cut and starting positions, from which r²SCAN+U relaxed it, with its middle held. A reconstruction may have been missed.", "The remaining notes are on the crystal's structure and ground state.", "In our tests on oxides, the gap in r²SCAN with a U missed measured ones by 0.5 eV on average, and was about as often too wide as too narrow.", "r²SCAN+U can choose the wrong magnetic order, or give one to a crystal that really has none."], "caution": "Some of these results are doubtful; see the notes after them.", "structure": {"cell": {"a": 5.903, "b": 5.963, "c": 7.869, "beta": 92.45}, "sites": [["Rb", "2e", 0.1298, 0.25, 0.1749], ["Rb", "2e", 0.6953, 0.25, 0.489], ["Na", "2e", 0.6205, 0.25, 0.9702], ["Mn", "2e", 0.2015, 0.25, 0.7446], ["O", "2e", 0.2002, 0.25, 0.5307], ["O", "2e", 0.9338, 0.25, 0.8145], ["O", "4f", 0.3423, 0.0218, 0.8242]], "relaxed_in": "r²SCAN+U (U = 1.7 eV on Mn)", "starting_structure": "a measured one from the Crystallography Open Database", "slab": {"atoms": 48, "thickness_A": 17.7, "surface_cell": {"a": 5.96, "b": 7.87, "gamma": 90.0}}}, "values": {"surface_energy_J_per_m2": 0.4, "ionisation_energy_eV": 3.64, "electron_affinity_eV": 1.42, "ionisation_energy_hse06_eV": 4.61, "electron_affinity_hse06_eV": 0.98, "gap_at_face_eV": 1.75, "filled_surface_states_above_valence_top_eV": 0.35, "empty_surface_states_below_conduction_bottom_eV": 0.11, "tensile_surface_stress_averaged_over_directions_N_per_m": -0.2, "outer_atoms_move_out_from_slab_middle_A": {"Na": -0.15}, "moment_within_spheres_of_topmost_atoms_μB": {"Mn": 1.54}, "their_moment_within_spheres_in_the_crystal_μB": {"Mn": 1.54}}, "ground_state": {"method": "r²SCAN+U", "program": "dft", "energy_above_hull_meV_per_atom": 0, "magnetic_order": "ferromagnetic", "kind_of_order_is_decided_in_this_method": false}, "notes_on_the_results": {"notes": ["In HSE06 the crystal and the slab may have their open shells in different states, so its band edges are less sure.", "The remaining notes are on the crystal's structure and ground state.", "The magnetic order is undecided, since the lowest states are too close to rank with confidence.", "The gap depends on the order: in r²SCAN+U and on the same k-points, another state, with opposed spins and no net moment, has a gap that is 0.18 eV wider."]}, "run_times": {"this_property": ["The learned potential PET-OMat, first guess at the structure, which DFT may not use (16 atoms): 11 s on 4 vCPUs (AMD EPYC).", "The learned potential PET-OMat, screening and relaxations of candidate slabs, 3 runs (at most 96 atoms): from 60 s (1 face) to 6.9 min (15 faces) on 16 vCPUs (Intel Xeon), summing to 9.0 min.", "r²SCAN+U relaxation in a fixed cell, 9 runs (spin-polarised): from 22 s (16 atoms, 60 k-points, 5 steps) to 2.5 min (80 atoms, 6 k-points, cell with vacuum, 6 steps) on 16 vCPUs (AMD EPYC), summing to 9.0 min.", "r²SCAN+U single point, 3 runs (16 atoms, 60 k-points, spin-polarised): 14 to 26 s each on 4 vCPUs (AMD EPYC), summing to 59 s.", "r²SCAN+U single point, 9 runs (spin-polarised, cell with vacuum): from 17 s (32 atoms, 6 k-points) to 1.9 min (80 atoms, 12 k-points) on 16 vCPUs (AMD EPYC), summing to 7.5 min.", "r²SCAN+U single point with band energies, 3 runs (12 k-points, spin-polarised, cell with vacuum): from 2.0 min (48 atoms, bands at 29 k-points) to 4.2 min (80 atoms, bands at 22 k-points) on 16 vCPUs (AMD EPYC), summing to 8.2 min.", "r²SCAN+U single point with band energies (16 atoms, 30 k-points, bands at 1 k-point, spin-polarised): 17 s on 4 vCPUs (AMD EPYC).", "HSE06 single point with band energies (16 atoms, 30 k-points, bands at 7 k-points, spin-polarised): 43 s on 16 vCPUs (AMD EPYC).", "HSE06 single point, 3 runs (6 k-points, spin-polarised, cell with vacuum): from 21 min (32 atoms) to 76 min (48 atoms) on 16 vCPUs (AMD EPYC), summing to 2.0 h.", "Together these used 42 vCPU-hours.", "These runs were for 3 cuts of its faces together."]}}